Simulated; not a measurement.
{"formula": "C8H8Cl2N2", "space_group": "P2_1/c", "property": "band gap", "method": {"name": "HSE06, without phonons or spin–orbit coupling, but for the values that name the coupling", "program": "dft", "known_error": "In our tests on crystals of molecules or rare-gas atoms, HSE06's gap was 2 to 4.6 eV narrower than our G₀W₀'s and 3.8 narrower than one measured band gap, though 0.3 above one edge of absorption."}, "notes": ["HSE06's band edges were sought on its k-mesh, at points where the ground state's bands lie at or near their edges, and where its own levels pointed to a narrower gap. So a place that symmetry doesn't fix is usually taken from those bands, and is only rough.", "Coordinates of k are in the reciprocal axes of the conventional cell."], "structure": {"cell": {"a": 6.918, "b": 9.36, "c": 13.922, "beta": 103.92}, "sites": [["C", "4e", 0.1676, 0.1728, 0.1353], ["C", "4e", 0.2061, 0.1912, 0.5901], ["C", "4e", 0.241, 0.0296, 0.4804], ["C", "4e", 0.2461, 0.5457, 0.8951], ["C", "4e", 0.2717, 0.5376, 0.0732], ["C", "4e", 0.2855, 0.6906, 0.9065], ["C", "4e", 0.3134, 0.683, 0.0845], ["C", "4e", 0.3205, 0.7423, 0.4994], ["H", "4e", 0.0519, 0.1107, 0.0864], ["H", "4e", 0.1271, 0.1933, 0.2049], ["H", "4e", 0.1817, 0.2525, 0.4418], ["H", "4e", 0.218, 0.495, 0.8232], ["H", "4e", 0.2414, 0.0579, 0.7124], ["H", "4e", 0.2883, 0.755, 0.8423], ["H", "4e", 0.338, 0.7355, 0.1557], ["H", "4e", 0.3525, 0.6289, 0.504], ["N", "4e", 0.2018, 0.1713, 0.495], ["N", "4e", 0.2494, 0.0679, 0.6391], ["Cl", "4e", 0.1571, 0.0903, 0.8426], ["Cl", "4e", 0.3893, 0.0634, 0.1613]], "relaxed_in": "r²SCAN+rVV10", "starting_structure": "a measured one from the Crystallography Open Database"}, "values": {"band_gap_eV": 4.28, "gap_type": "indirect", "valence_top_at": "near k = (0, 0.33, 0)", "conduction_bottom_at": "zone-boundary point k = (0.5, 0, 0)", "least_direct_gap_eV": 4.31, "least_direct_gap_at": "Γ", "band_gap_with_spin_orbit_eV": 4.28}, "ground_state": {"method": "r²SCAN+rVV10", "program": "dft", "energy_above_hull_meV_per_atom": 248, "band_gap_eV": 3.5, "magnetic_order": "none"}, "notes_on_the_results": {"notes": ["Spin–orbit coupling doesn't change the gap in r²SCAN on this structure, and so is taken not to change HSE06's.", "The remaining notes are on the crystal's structure and ground state.", "Its volume ends 6% smaller than in the measured structure from which it began. The calculation leaves out thermal and zero-point expansion."]}, "run_times": {"this_property": ["HSE06 single point with band energies (80 atoms, 6 k-points, bands at 8 k-points): 45 s on 32 vCPUs (Intel Xeon).", "r²SCAN single point, 2 runs (80 atoms): 6 s (12 k-points) and 22 s (48 k-points) on 16 vCPUs.", "r²SCAN single point with band energies, 2 runs (80 atoms, 12 k-points): 19 s (bands at 40 k-points) and 48 s (bands at 56 k-points) on 16 vCPUs.", "r²SCAN+SOC single point with band energies (80 atoms, 12 k-points, with a search for the band edges over many further k-points): 23 s on 16 vCPUs (AMD EPYC).", "Together these used 55 vCPU-minutes.", "Of these, the runs added for a study of the band edges with spin–orbit coupling (methods run: r²SCAN, r²SCAN+SOC) used 31 vCPU-minutes.", "A calculation may also rest on runs that weren't added for it."]}}